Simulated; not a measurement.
{"formula": "Co(SO4)F", "space_group": "P-1", "property": "infrared spectrum", "method": {"name": "r²SCAN+U (U = 2.3 eV on Co), from the harmonic vibrations at Γ and the Born charges, with those charges from Berry phases, and with the electronic permittivity in HSE06", "program": "dft", "known_error": "In our tests of r²SCAN on 200 measured infrared and Raman lines of 41 crystals, half of the frequencies were within 1.6% and nine in ten within 7%, soft ones worst, but no intensity was compared with a measurement; none of those tests was on a magnet."}, "notes": ["In our tests HSE06's electronic permittivity was 5% below the measured one in MnO, and 7 to 25% below PBEsol+U's in four oxides.", "By symmetry, the optical modes are 18Ag, seen in Raman spectra alone; and 21Au, seen in infrared spectra alone.", "Only a few kinds of bond are examined in naming a mode's motion, so it may also stretch others.", "The lines are at their harmonic, transverse frequencies. Stability away from Γ wasn't calculated. Intensities are areas, averaged over directions and for a mole of the formula as it's written. A relative one has the largest as 100, and is null where symmetry forbids the line. Only the main shares of the kinetic energy are given.", "The remaining notes are on the crystal's structure and ground state.", "In our tests on oxides, the gap in r²SCAN with a U missed measured ones by 0.5 eV on average, and was about as often too wide as too narrow.", "r²SCAN+U can choose the wrong magnetic order, or give one to a crystal that really has none."], "caution": "Some of these results are doubtful; see the notes after them.", "structure": {"cell": {"a": 5.144, "b": 5.161, "c": 7.474, "alpha": 66.29, "beta": 67.67, "gamma": 81.61}, "sites": [["Co", "1a", 0, 0, 0], ["Co", "1g", 0, 0.5, 0.5], ["S", "2i", 0.3328, 0.0806, 0.2503], ["O", "2i", 0.2647, 0.2184, 0.4002], ["O", "2i", 0.1299, 0.1756, 0.1382], ["O", "2i", 0.3814, 0.8361, 0.9018], ["O", "2i", 0.3176, 0.7691, 0.3615], ["F", "2i", 0.0823, 0.3375, 0.749]], "relaxed_in": "r²SCAN+U (U = 2.3 eV on Co)", "starting_structure": "a calculated one from the Open Quantum Materials Database"}, "values": {"infrared_active_lines": 21, "strongest_line_cm-1": 1105, "its_intensity_km_per_mol": 1886, "total_intensity_km_per_mol": 7544, "highest_polar_longitudinal_frequency_cm-1": 1253, "lines": [{"frequency_cm-1": 65, "symmetry": "Ag", "relative_intensity": null, "raman_active": true, "kinetic_energy": "O 82%"}, {"frequency_cm-1": 104, "symmetry": "Ag", "relative_intensity": null, "raman_active": true, "kinetic_energy": "O 71%, S 15%", "motion": "shifts SO₄ groups"}, {"frequency_cm-1": 124, "symmetry": "Au", "relative_intensity": 0, "raman_active": false, "kinetic_energy": "O 56%, Co 38%"}, {"frequency_cm-1": 125, "symmetry": "Au", "relative_intensity": 0, "raman_active": false, "kinetic_energy": "O 55%, Co 38%"}, {"frequency_cm-1": 139, "symmetry": "Ag", "relative_intensity": null, "raman_active": true, "kinetic_energy": "O 81%, S 15%", "motion": "shifts SO₄ groups"}, {"frequency_cm-1": 157, "symmetry": "Ag", "relative_intensity": null, "raman_active": true, "kinetic_energy": "F 50%, O 43%"}, {"frequency_cm-1": 180, "symmetry": "Au", "relative_intensity": 1, "raman_active": false, "kinetic_energy": "O 59%, Co 34%"}, {"frequency_cm-1": 213, "symmetry": "Au", "relative_intensity": 9, "raman_active": false, "kinetic_energy": "Co 48%, O 35%"}, {"frequency_cm-1": 227, "symmetry": "Au", "relative_intensity": 21, "raman_active": false, "kinetic_energy": "Co 60%, O 30%"}, {"frequency_cm-1": 231, "symmetry": "Ag", "relative_intensity": null, "raman_active": true, "kinetic_energy": "F 50%, O 32%, S 18%"}, {"frequency_cm-1": 232, "symmetry": "Au", "relative_intensity": 0, "raman_active": false, "kinetic_energy": "F 45%, Co 33%, O 17%"}, {"frequency_cm-1": 238, "symmetry": "Au", "relative_intensity": 3, "raman_active": false, "kinetic_energy": "F 73%"}, {"frequency_cm-1": 254, "symmetry": "Ag", "relative_intensity": null, "raman_active": true, "kinetic_energy": "O 92%", "motion": "turns SO₄ groups"}, {"frequency_cm-1": 257, "symmetry": "Au", "relative_intensity": 24, "raman_active": false, "kinetic_energy": "Co 55%, O 34%"}, {"frequency_cm-1": 265, "symmetry": "Ag", "relative_intensity": null, "raman_active": true, "kinetic_energy": "O 75%", "motion": "turns SO₄ groups"}, {"frequency_cm-1": 286, "symmetry": "Ag", "relative_intensity": null, "raman_active": true, "kinetic_energy": "F 77%, O 17%"}, {"frequency_cm-1": 316, "symmetry": "Au", "relative_intensity": 11, "raman_active": false, "kinetic_energy": "O 80%, Co 17%", "motion": "turns SO₄ groups"}, {"frequency_cm-1": 337, "symmetry": "Au", "relative_intensity": 8, "raman_active": false, "kinetic_energy": "Co 56%, O 38%"}, {"frequency_cm-1": 396, "symmetry": "Au", "relative_intensity": 2, "raman_active": false, "kinetic_energy": "Co 58%, F 27%", "motion": "stretches Co–F"}, {"frequency_cm-1": 402, "symmetry": "Ag", "relative_intensity": null, "raman_active": true, "kinetic_energy": "F 69%, O 18%", "motion": "stretches Co–F"}, {"frequency_cm-1": 411, "symmetry": "Ag", "relative_intensity": null, "raman_active": true, "kinetic_energy": "O 98%", "motion": "bends SO₄ groups"}, {"frequency_cm-1": 426, "symmetry": "Au", "relative_intensity": 0, "raman_active": false, "kinetic_energy": "O 87%", "motion": "bends SO₄ groups"}, {"frequency_cm-1": 483, "symmetry": "Ag", "relative_intensity": null, "raman_active": true, "kinetic_energy": "O 96%", "motion": "bends SO₄ groups"}, {"frequency_cm-1": 501, "symmetry": "Au", "relative_intensity": 27, "raman_active": false, "kinetic_energy": "F 79%, Co 18%", "motion": "stretches Co–F"}, {"frequency_cm-1": 523, "symmetry": "Au", "relative_intensity": 7, "raman_active": false, "kinetic_energy": "O 90%", "motion": "bends SO₄ groups"}, {"frequency_cm-1": 572, "symmetry": "Au", "relative_intensity": 4, "raman_active": false, "kinetic_energy": "O 66%, S 31%", "motion": "bends SO₄ groups"}, {"frequency_cm-1": 588, "symmetry": "Ag", "relative_intensity": null, "raman_active": true, "kinetic_energy": "O 73%, S 25%", "motion": "bends SO₄ groups"}, {"frequency_cm-1": 595, "symmetry": "Ag", "relative_intensity": null, "raman_active": true, "kinetic_energy": "O 72%, S 28%", "motion": "bends SO₄ groups"}, {"frequency_cm-1": 603, "symmetry": "Au", "relative_intensity": 2, "raman_active": false, "kinetic_energy": "O 68%, S 26%", "motion": "bends SO₄ groups"}, {"frequency_cm-1": 640, "symmetry": "Ag", "relative_intensity": null, "raman_active": true, "kinetic_energy": "O 75%, S 25%", "motion": "bends SO₄ groups"}, {"frequency_cm-1": 659, "symmetry": "Au", "relative_intensity": 2, "raman_active": false, "kinetic_energy": "O 73%, S 21%", "motion": "bends SO₄ groups"}, {"frequency_cm-1": 1000, "symmetry": "Au", "relative_intensity": 56, "raman_active": false, "kinetic_energy": "O 74%, S 26%", "motion": "stretches S–O"}, {"frequency_cm-1": 1004, "symmetry": "Ag", "relative_intensity": null, "raman_active": true, "kinetic_energy": "O 77%, S 23%", "motion": "stretches S–O"}, {"frequency_cm-1": 1025, "symmetry": "Au", "relative_intensity": 40, "raman_active": false, "kinetic_energy": "O 75%, S 24%", "motion": "stretches S–O"}, {"frequency_cm-1": 1033, "symmetry": "Ag", "relative_intensity": null, "raman_active": true, "kinetic_energy": "O 70%, S 28%", "motion": "stretches S–O antisymmetrically"}, {"frequency_cm-1": 1070, "symmetry": "Ag", "relative_intensity": null, "raman_active": true, "kinetic_energy": "O 70%, S 29%", "motion": "stretches S–O antisymmetrically"}, {"frequency_cm-1": 1079, "symmetry": "Au", "relative_intensity": 80, "raman_active": false, "kinetic_energy": "O 67%, S 33%", "motion": "stretches S–O antisymmetrically"}, {"frequency_cm-1": 1105, "symmetry": "Au", "relative_intensity": 100, "raman_active": false, "kinetic_energy": "O 58%, S 41%", "motion": "stretches S–O antisymmetrically"}, {"frequency_cm-1": 1156, "symmetry": "Ag", "relative_intensity": null, "raman_active": true, "kinetic_energy": "O 57%, S 41%", "motion": "stretches S–O antisymmetrically"}]}, "ground_state": {"method": "r²SCAN+U", "program": "dft", "energy_above_hull_meV_per_atom": 32, "magnetic_order": "antiferromagnetic", "kind_of_order_is_decided_in_this_method": false}, "notes_on_the_results": {"notes": ["The second strongest line, at 1079 cm⁻¹, is 80% as strong as the strongest, so a small error could make them change places.", "The Born charges, as means over directions and each element's atoms, are 4.05 for Co, 4.95 for S, −1.92 for O and −1.32 for F. A line's dipole needn't follow from the mean Born charges, since their principal values run from 2.82 to 5.14 for Co, from −3.88 to −0.98 for O and from −2.54 to −0.62 for F.", "The remaining notes are on the crystal's structure and ground state.", "The crystal's relaxation moved far from the starting structure.", "The crystal's structure is within 0.1 Å of space group C2/c."]}, "run_times": {"this_property": ["r²SCAN+U finite-difference Γ-point phonons with their ground state (28 atoms, 80 k-points, spin-polarised): 33 min on 16 vCPUs (AMD EPYC).", "r²SCAN+U single point with Berry-phase polarisation, 43 runs (28 atoms, 180 k-points, spin-polarised): 35 s to 2.1 min each on 16 vCPUs (AMD EPYC), summing to 69 min.", "HSE06 single point (28 atoms, 24 k-points, spin-polarised): 18 min on 16 vCPUs (AMD EPYC).", "HSE06 DFPT permittivity and Born charges with their ground state (28 atoms, 24 k-points, further k-points of its own for the field's response, spin-polarised): 6.8 min on 32 vCPUs (AMD EPYC).", "Together these used 36 vCPU-hours."]}}